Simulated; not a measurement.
{"series": "Capture at the (+3/+2) level of Lu_Hf in monoclinic HfO₂, alone and with a neighbouring defect", "what_changes": "the neighbour", "about": "These values are gathered from the members' own records, and the series may have further members that aren't given here. A pair of members is compared in the methods that have both. The methods disagree on it if two put it in opposite orders, each by more than any stated margin, and it's otherwise too close to tell if one is within that margin. Signs are counted likewise. A percentage is null where the mean size is within the margin. Agreement between methods doesn't show that they're right.", "quantities": [{"quantity": "the level above the valence band, in eV", "methods_and_checks": ["DFT, in supercells of 120 to 224 sites, with the screened hybrid HSE06, r²SCAN with 1/ε∞ of exact exchange (DD-r²SCAN), the middle-range hybrid HISS and plain r²SCAN. Each has its own band edges and its own curves, along the line between the two charges' minima. A small v is a vacancy. HSE06's levels passed their lab check, missing 55 measured ones, mostly in Si, Ge and GaN, by 0.13 eV on average (10% of the gap), while HISS's and r²SCAN's failed it. HSE06's differences within a host missed by 0.14 eV, nearly their own mean size, its only three in oxides were about 0.4 eV too shallow, and no gate oxide or silicon nitride was checked."], "members": [{"member": "C_O–Lu_Hf", "note": "It lies on site 2 of O's 2 kinds (3 Hf at a mean 2.08 Å in the crystal). Its own record has further notes. In C_O–Lu_Hf(+3), C has left its site. In C_O–Lu_Hf(+2), C has left its site.", "HSE06": 2.61, "DD-r²SCAN": 2.96, "HISS": 3.11}, {"member": "Lu_Hf–N_O", "note": "It lies on site 2 of O's 2 kinds (3 Hf at a mean 2.08 Å in the crystal). Its own record has further notes. In Lu_Hf–N_O(+3), N has left its site.", "HSE06": 1.45, "DD-r²SCAN": 1.89, "HISS": 1.96}]}, {"quantity": "the mean of the two charges' relaxation energies, in eV", "methods_and_checks": ["DFT, in supercells of 120 to 224 sites, with the screened hybrid HSE06, r²SCAN with 1/ε∞ of exact exchange (DD-r²SCAN), the middle-range hybrid HISS and plain r²SCAN. Each has its own band edges and its own curves, along the line between the two charges' minima. A small v is a vacancy. These missed their lab check: 20 in HSE06, mostly in GaN, were too large by 0.17 eV on average (53% of their mean), as an offset and not a factor, though changes within a host were good to 28%."], "members": [{"member": "C_O–Lu_Hf", "note": "It lies on site 2 of O's 2 kinds (3 Hf at a mean 2.08 Å in the crystal). Its own record has further notes. In C_O–Lu_Hf(+3), C has left its site. In C_O–Lu_Hf(+2), C has left its site.", "HSE06": 1.36, "DD-r²SCAN": 1.42, "HISS": 1.5}, {"member": "Lu_Hf–N_O", "note": "It lies on site 2 of O's 2 kinds (3 Hf at a mean 2.08 Å in the crystal). Its own record has further notes. In Lu_Hf–N_O(+3), N has left its site. r²SCAN's rests on an extended curve.", "HSE06": 1.36, "DD-r²SCAN": 1.42, "HISS": 1.48, "r²SCAN": 1.24}], "agreement": {"margin": 0.03, "all methods": {"on_each_member's_sign": {"agree": 2, "disagree": 0}, "on_each_pair's_order": {"agree": 0, "disagree": 0, "too_close_to_tell": 1}}, "DD-r²SCAN against HSE06": {"on_each_member's_sign": {"agree": 2, "disagree": 0}, "on_each_pair's_order": {"agree": 0, "disagree": 0, "too_close_to_tell": 1}, "mean_difference": 0.06, "mean_absolute_difference_as_percent_of_the_mean_size": 4.4, "mean_absolute_difference_in_changes_between_members_as_percent_of_their_mean_size": null}, "HISS against HSE06": {"on_each_member's_sign": {"agree": 2, "disagree": 0}, "on_each_pair's_order": {"agree": 0, "disagree": 0, "too_close_to_tell": 1}, "mean_difference": 0.13, "mean_absolute_difference_as_percent_of_the_mean_size": 9.6, "mean_absolute_difference_in_changes_between_members_as_percent_of_their_mean_size": null}}}, {"quantity": "the classical barrier to capturing an electron, in eV, where the level is in the gap and the curves give one under 2.5", "methods_and_checks": ["DFT, in supercells of 120 to 224 sites, with the screened hybrid HSE06, r²SCAN with 1/ε∞ of exact exchange (DD-r²SCAN), the middle-range hybrid HISS and plain r²SCAN. Each has its own band edges and its own curves, along the line between the two charges' minima. A small v is a vacancy. These missed their lab check: half of 16 in HSE06 were 0.12 to 2.3 eV where the measured activation energy is under 0.09, so a high one doesn't show that the real capture is slow."], "members": [{"member": "C_O–Lu_Hf", "note": "It lies on site 2 of O's 2 kinds (3 Hf at a mean 2.08 Å in the crystal). Its own record has further notes. In C_O–Lu_Hf(+3), C has left its site. In C_O–Lu_Hf(+2), C has left its site. HSE06's, DD-r²SCAN's and HISS's rest on an extended curve."}, {"member": "Lu_Hf–N_O", "note": "It lies on site 2 of O's 2 kinds (3 Hf at a mean 2.08 Å in the crystal). Its own record has further notes. In Lu_Hf–N_O(+3), N has left its site."}]}, {"quantity": "the classical barrier to capturing a hole, in eV, where the level is in the gap and the curves give one under 2.5", "methods_and_checks": ["DFT, in supercells of 120 to 224 sites, with the screened hybrid HSE06, r²SCAN with 1/ε∞ of exact exchange (DD-r²SCAN), the middle-range hybrid HISS and plain r²SCAN. Each has its own band edges and its own curves, along the line between the two charges' minima. A small v is a vacancy. These missed their lab check: half of 16 in HSE06 were 0.12 to 2.3 eV where the measured activation energy is under 0.09, so a high one doesn't show that the real capture is slow."], "members": [{"member": "C_O–Lu_Hf", "note": "It lies on site 2 of O's 2 kinds (3 Hf at a mean 2.08 Å in the crystal). Its own record has further notes. In C_O–Lu_Hf(+3), C has left its site. In C_O–Lu_Hf(+2), C has left its site."}, {"member": "Lu_Hf–N_O", "note": "It lies on site 2 of O's 2 kinds (3 Hf at a mean 2.08 Å in the crystal). Its own record has further notes. In Lu_Hf–N_O(+3), N has left its site. HSE06's and r²SCAN's rest on an extended curve.", "HSE06": 0.0, "DD-r²SCAN": 0.04, "HISS": 0.04, "r²SCAN": 0.06}]}]}